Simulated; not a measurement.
{"formula": "La5Sn2Ge", "space_group": "Pbam", "property": "pair of antisites", "of": {"defect": "two of Ge, La and Sn on each other's sites", "charge": 0}, "method": {"name": "r²SCAN supercell, relaxed in a fixed cell", "program": "dft", "known_error": "It wasn't checked against measurement; in our tests larger cells changed it by up to 0.52 eV, and may change it by more where the two atoms aren't neighbours or leave their sites."}, "notes": ["An element's sites are numbered in the order in which the structure lists them.", "The values leave out spin–orbit coupling.", "The remaining notes are on the crystal's structure and ground state.", "r²SCAN can give a metal moments that are too large, or that the real one lacks, and can choose the wrong order."], "caution": "The crystal's structure or ground state is in some doubt; see the notes after the results.", "structure": {"cell": {"a": 8.533, "b": 13.103, "c": 4.8}, "sites": [["La", "2a", 0, 0, 0], ["La", "4g", 0.1466, 0.2918, 0], ["La", "4h", 0.1986, 0.5687, 0.5], ["Sn", "4h", 0.0768, 0.8286, 0.5], ["Ge", "2c", 0, 0.5, 0]], "relaxed_in": "r²SCAN", "starting_structure": "a calculated one from the Alexandria database"}, "values": {"energy_to_exchange_two_nearby_atoms_eV": null}, "ground_state": {"method": "r²SCAN", "program": "dft", "energy_above_hull_meV_per_atom": 20, "magnetic_order": "ferromagnetic", "kind_of_order_is_decided_in_this_method": false}, "notes_on_the_results": {"notes": ["Its energy isn't settled. Of the 17 atoms over 5.5 Å away, it moves 1 by more than the 0.5 Å that is allowed. The largest such move is Ge's 0.53 Å, so the supercell may be too small for it, or the crystal unstable. A pair that lies 3.33 eV above the cheapest fails a check. Of the 16 atoms over 5.5 Å away, it moves 1 by more than the 0.5 Å that is allowed. The largest such move is Ge's 0.66 Å, so the supercell may be too small for it, or the crystal unstable. It changes the moments of atoms over 5.5 Å away by up to 0.3 μB, so the supercell has left the crystal's magnetic state. In a supercell of 48 atoms that repeats every 9.8 Å, the calculation gave 0.50 eV for the exchange of Ge–Sn (4.97 Å). The swap is set against the supercell relaxed without it, which lies 0.04 eV under the undistorted crystal. The cell's net moment changed by −0.24 μB. A lone swap's energy in this crystal may be very different, so nothing here counts as a value. A learned potential (PET-OMat) gave DFT its first guess. Ge–La2 (3.00 Å), La2–Sn (3.45 Å) and another Ge–La3 (3.07 Å) don't count, since on relaxing one of the two atoms goes back to its own site.", "The remaining notes are on the crystal's structure and ground state.", "The crystal lies 20 meV per atom above another structure of this formula, one built by analogy with a form of La₅TcSn₂, in space group Pnma.", "The magnetic order is undecided, since the lowest states are too close to rank with confidence."]}, "run_times": {"this_property": ["The learned potential PET-OMat, relaxations of a supercell with an antisite pair, 2 runs (48 atoms): 52 s (11 defect positions) and 64 s (4 defect positions) on 16 vCPUs (AMD EPYC).", "r²SCAN relaxation in a fixed cell, 13 runs (48 atoms, 12 k-points, spin-polarised): from 8.1 min (6 steps) to 24 min (10 steps) on 16 vCPUs, summing to 3.3 h.", "r²SCAN single point (16 atoms, 270 k-points, spin-polarised): 3.9 min on 16 vCPUs (Intel Xeon).", "r²SCAN single point (16 atoms, 36 k-points, spin-polarised): 2.2 min on 4 vCPUs (Intel Xeon).", "r²SCAN single point, 6 runs (48 atoms, 90 k-points, spin-polarised): 17 to 23 min each on 32 vCPUs (Intel Xeon), summing to 1.9 h.", "Together these used 114 vCPU-hours.", "Its runs, timed or not, include those on the perfect crystal."]}}